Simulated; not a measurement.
{"formula": "LiSr3SbO6", "space_group": "R-3c", "property": "dielectric response", "method": {"name": "r²SCAN perturbation theory, at 0 K", "program": "dft", "known_error": "In our tests against measurements, in r²SCAN, electronic permittivities of main-group and closed-shell compounds were typically 4% too high (65 crystals), and static ones under 20 were 4% off (85, mostly measured at room temperature)."}, "notes": ["The indices and the reflectance, at normal incidence, hold well below the gap and above the vibrations, and the polarisability is by Clausius and Mossotti's relation. A single permittivity is a mean over directions, and the single index and the reflectance follow from the mean electronic permittivity. The principal indices are listed lowest first, and the birefringence is their spread.", "Tensors have x along a and y in the plane of a and b, and a Born tensor is that of the atom at its site's listed position, with a row for each direction of the field.", "The listed frequencies are harmonic, at Γ and transverse, with each degenerate set given once. Stability away from Γ wasn't calculated.", "The values leave out spin–orbit coupling.", "The remaining notes are on the crystal's structure and ground state.", "The gap in r²SCAN is typically 20 to 30% too narrow, by our tests."], "structure": {"cell": {"a": 9.785, "c": 11.204}, "sites": [["Li", "6a", 0, 0, 0.25], ["Sr", "18e", 0.3517, 0, 0.25], ["Sb", "6b", 0, 0, 0], ["O", "36f", 0.0236, 0.1757, 0.3953]], "relaxed_in": "r²SCAN", "starting_structure": "a calculated one from the Materials Project"}, "values": {"static_permittivity": 14.1, "electronic_permittivity": 3.41, "ionic_permittivity": 10.7, "refractive_index": 1.85, "principal_refractive_indices": [1.833, 1.854, 1.854], "birefringence": 0.021, "reflectance_below_the_gap": 0.089, "electronic_polarisability_Å3_per_formula_unit": 16.5, "static_permittivity_tensor": [[14.6, 0, 0], [0, 14.6, 0], [0, 0, 13.1]], "electronic_permittivity_tensor": [[3.44, 0, 0], [0, 3.44, 0], [0, 0, 3.36]], "born_charges_e": [{"site": "Li", "mean": 1.07, "tensor": [[0.89, 0, 0], [0, 0.89, 0], [0, 0, 1.44]]}, {"site": "Sr", "mean": 2.47, "tensor": [[2.49, 0, 0], [0, 2.56, 0.26], [0, 0.26, 2.37]]}, {"site": "Sb", "mean": 4.31, "tensor": [[4.43, 0.01, 0], [-0.01, 4.43, 0], [0, 0, 4.08]]}, {"site": "O", "mean": -2.13, "tensor": [[-1.98, 0.23, -0.2], [0.21, -2.32, 0.42], [-0.21, 0.44, -2.1]]}], "infrared_active_frequencies_cm-1": [109, 111, 126, 149, 159, 194, 199, 235, 245, 265, 327, 365, 404, 442, 569, 573, 597], "permittivity_that_each_adds": [0.09, 0.13, 2.44, 0.17, 0.03, 0.49, 2.29, 2.2, 0.62, 0.04, 0.71, 0.54, 0.23, 0.03, 0.04, 0.26, 0.36], "other_optical_frequencies_cm-1": [101, 117, 121, 133, 141, 158, 170, 171, 173, 183, 192, 204, 253, 291, 303, 380, 403, 407, 413, 424, 540, 588, 603, 671, 672], "highest_polar_longitudinal_frequency_cm-1": 678}, "ground_state": {"method": "r²SCAN", "program": "dft", "energy_above_hull_meV_per_atom": 0, "magnetic_order": "none"}, "notes_on_the_results": {"notes": ["Of the 10.7 that the ions add to the mean permittivity, 2.44 comes from the vibration at 126 cm⁻¹ (kinetic energy 34% Li, 33% Sr, 19% Sb and 14% O), 2.29 from that at 199 cm⁻¹ (63% Sr and 28% O) and 2.20 from that at 235 cm⁻¹ (64% O and 28% Li). The lowest vibration that adds 0.1 or more is at 111 cm⁻¹ (94% Sr), and adds 0.13. The polar vibrations' mean frequency, weighted by what each adds and taken over inverse squares, is 185 cm⁻¹.", "The lowest optical vibration's kinetic energy is 44% Sr, 29% O and 27% Li, and the highest one's 98% O.", "The structure's symmetry forbids piezoelectricity."]}, "run_times": {"this_property": ["r²SCAN DFPT Γ-point phonons, permittivity and Born charges with their ground state (22 atoms, 32 k-points, further k-points of its own for the field's response): 42 s on 16 vCPUs (AMD EPYC)."]}}